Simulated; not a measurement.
{"formula": "Y4PdGa12", "space_group": "Im-3m", "property": "phonon-limited electrical resistivity", "method": {"name": "Harmonic phonons and their coupling to the electrons by linear response in r²SCAN, without spin–orbit coupling, and then the Boltzmann equation, whose result our own script scales to the converged plasma energy", "program": "dft", "known_error": "In our tests it gave 0.35 to 1.6 times the measured resistivities of 37 compounds, and typically 0.85 times."}, "notes": ["The mesh of phonons stands for a supercell 15 Å wide. The electrons' smearing of 0.4 eV, with which the phonons were calculated, can hide a weak charge-density wave. For the sums over the Fermi surface, the phonons and their coupling were interpolated onto a much denser mesh.", "The wire is a square one along an edge of the cubic cell, whose walls scatter every electron diffusely. Wires in other directions may differ: in our two tests on cubic metals, they gave up to 7% more in NiAl, and about twice as much in ReO₃.", "In our tests on 20 superconductors, λ in r²SCAN was typically 1.5 times the value inferred from experiment."], "caution": "Some of these results are doubtful; see the notes after them.", "values": {"resistivity_300K_microohm_cm": 27, "resistivity_rise_300K_percent_per_K": 0.36, "resistivity_77K_microohm_cm": 4.6, "resistivity_of_8nm_wire_along_best_of_three_axes_300K_microohm_cm": 57, "current_weighted_mean_free_path_300K_nm": 11, "drude_lifetime_300K_fs": 14, "electronic_thermal_conductivity_by_wiedemann_franz_300K_W_per_m_K": 27, "plasma_energy_eV": 3.6, "root_mean_square_fermi_speed_1e6_m_per_s": 0.65, "states_of_both_spins_at_fermi_level_per_eV_per_atom": 0.22, "electron_phonon_coupling_lambda": 0.31, "transport_electron_phonon_coupling": 0.3, "phonon_energy_below_which_half_of_the_transport_coupling_lies_meV": 16, "phonon_energy_below_which_half_of_the_resistivity_at_77K_lies_meV": 14}, "structure": {"cell": {"a": 8.581}, "sites": [["Y", "8c", 0.25, 0.25, 0.25], ["Pd", "2a", 0, 0, 0], ["Ga", "12d", 0.25, 0, 0.5], ["Ga", "12e", 0.2977, 0, 0]], "relaxed_in": "r²SCAN", "starting_structure": "a calculated one from the Materials Project"}, "ground_state": {"method": "r²SCAN", "program": "dft", "energy_above_hull_meV_per_atom": 0, "magnetic_order": "none"}, "notes_on_the_results": {"notes": ["In μΩ cm, the resistivity is 1207 times the transport coupling, λ_tr, over the square of the plasma energy in eV, times 0.97 for how fully 300 K excites the phonons, and times 1.00 for the rest: the current favours the states that scatter least, and the bands change within kT of the Fermi level. The rise with temperature and the value at 77 K are by Ziman's formula, which at 77 K lay 10 to 80% above the full Boltzmann equation in our tests.", "The mean free path isn't scaled to the converged plasma energy, and its convergence with the mesh for the Fermi surface wasn't checked. With an eighth of the points on the mesh for the Fermi surface, the resistivity comes out 2% lower, and the wire's differs by under 1%. The full mesh's density of states is within 3% of the converged one. The phonons' own mesh wasn't refined."]}, "run_times": {"this_property": ["r²SCAN single point, 2 runs (17 atoms): 9 s (3×3×3 k-mesh) and 21 s (7×7×7 k-mesh) on 4 vCPUs (AMD EPYC).", "r²SCAN relaxation (17 atoms, 5×5×5 k-mesh, 2 steps): 6 s on 16 vCPUs (AMD EPYC).", "r²SCAN DFPT electron–phonon coupling with its ground state, Boltzmann resistivity and Eliashberg equations (17 atoms, 4×4×4 k-mesh, 2×2×2 q-mesh, 12×12×12 fine k- and q-mesh): 40 min on 60 vCPUs (Intel Xeon).", "Together these used 40 vCPU-hours."]}}